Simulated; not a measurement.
{"formula": "La2Ni4GeP3", "space_group": "P-4m2", "property": "electron–phonon coupling and superconductivity", "method": {"name": "Harmonic phonons and their coupling to the electrons by linear response in r²SCAN, without spin–orbit coupling, and then the isotropic Eliashberg equations, with an assumed μ* of 0.13, the conventional value (arXiv:cond-mat/9604124), which we take at the phonons' root mean square energy", "program": "dft", "known_error": "In our tests on 39 superconductors it gave 0.3 to 5.5 times the measured transition temperature, and typically 1.3 times, on 20 its λ was typically 1.5 times the value inferred from experiment, and a few metals that hardly superconduct, or don't, got transitions of up to 12 K."}, "notes": ["The mesh of phonons stands for a supercell 12 Å wide. The electrons' smearing of 0.4 eV, with which the phonons were calculated, can hide a weak charge-density wave. For the sums over the Fermi surface, the phonons and their coupling were interpolated onto a much denser mesh.", "In our test, V and two compounds of Ni got three to five times their measured transitions, and other crystals that are rich in V, Cr or Ni may too.", "Our own script gets the gap at 0 K, which is Δ and not 2Δ, from the isotropic transition by Mitrović's fit, the coherence length from that gap, and the penetration depth from λ and the plasma energy, as means over directions for a crystal without defects."], "caution": "Some of these results are doubtful; see the notes after them.", "structure": {"cell": {"a": 4.081, "c": 9.439}, "sites": [["La", "2g", 0, 0.5, 0.2452], ["Ni", "1a", 0, 0, 0], ["Ni", "1b", 0.5, 0.5, 0], ["Ni", "2g", 0, 0.5, 0.6237], ["Ge", "1c", 0.5, 0.5, 0.5], ["P", "1d", 0, 0, 0.5], ["P", "2g", 0, 0.5, 0.8745]], "relaxed_in": "r²SCAN", "starting_structure": "a calculated one from the Alexandria database"}, "values": {"electron_phonon_coupling_lambda": 0.61, "lambda_by_the_element_that_moves": {"La": 0.12, "Ni": 0.33, "Ge": 0.04, "P": 0.12}, "three_lowest_branches_share_of_lambda_percent": 37, "most_strongly_coupled_share_of_the_zone_that_gives_half_of_lambda_percent": 41, "superconducting_temperature_K": 2.5, "superconducting_temperature_at_other_mu_star_K": {"0.10": 3.6, "0.16": 1.6}, "superconducting_temperature_anisotropic_K": 4.2, "superconducting_temperature_by_mcmillans_formula_K": 2.8, "superconducting_temperature_by_allen_and_dynes_formula_K": 2.9, "superconducting_gap_meV": 0.38, "gap_spread_percent": 130, "london_penetration_depth_nm": 67, "coherence_length_nm": 130, "sommerfeld_coefficient_with_phonon_enhancement_mJ_per_K2_per_mol_of_formula_units": 21, "states_of_both_spins_at_fermi_level_per_eV_per_atom": 0.55, "plasma_energy_eV": 3.7, "root_mean_square_fermi_speed_1e6_m_per_s": 0.39, "coupling_weighted_logarithmic_mean_phonon_energy_meV": 14, "coupling_weighted_root_mean_square_phonon_energy_meV": 19, "lambda_times_mean_square_phonon_energy_meV2": 230, "phonon_energy_below_which_half_of_lambda_lies_meV": 13, "highest_phonon_energy_meV": 38}, "ground_state": {"method": "r²SCAN", "program": "dft", "energy_above_hull_meV_per_atom": 31, "magnetic_order": "none"}, "notes_on_the_results": {"notes": ["The density of states is averaged over much less than 0.1 eV, and a mean over that range differs from it.", "The anisotropic transition temperature is from equations that let the gap vary over the Fermi surface, and follow the density of states away from the Fermi level. At a quarter of that temperature, the middle 90% of the states at the Fermi level have gaps of 0.22 to 0.83 meV, a spread of 133% of their mean.", "With an eighth of the points on the mesh for the Fermi surface, λ comes out 1% lower, and the transition 0.1 K lower. The density of states on the mesh for the Fermi surface is 4% above the converged one, so λ is probably about as much too high. The figure that is given for the states at the Fermi level is the converged one, and not the mesh's. The phonons' own mesh wasn't refined. At q = (0, 0, 0.5), q = (0.5, 0, 0.5) and q = (0.5, 0.5, 0.5) in the reciprocal axes of the cell that is given, where a distortion would double the primitive cell, the phonons are merely interpolated, so an instability there could be missed."]}, "run_times": {"this_property": ["r²SCAN single point, 2 runs (10 atoms): 5 s (64 k-points) and 13 s (576 k-points) on 4 vCPUs (AMD EPYC).", "r²SCAN relaxation (10 atoms, 256 k-points, 4 steps): 8 s on 16 vCPUs (Intel Xeon).", "r²SCAN DFPT electron–phonon coupling with its ground state, Boltzmann resistivity and Eliashberg equations (10 atoms, 216 k-points, 8-point q-mesh, 4,096-point fine k- and q-mesh): 32 min on 60 vCPUs (Intel Xeon).", "Together these used 32 vCPU-hours."]}}